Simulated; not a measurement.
{"formula": "Pt7InAs2", "space_group": "I4/mmm", "property": "Bader charges", "method": {"name": "r²SCAN, with Bader's analysis of the density", "program": "our DFT code", "known_error": "In our tests on over 100 crystals, our DFT code's and VASP's mean charges of an element differed by 0.01 e in the median, and by about 0.3 e at most, in perchlorates, where our DFT code's match a calculation with all the electrons."}, "notes": ["Sites are numbered by element in the order of the structure's list, and are given only where an element's atoms differ by 0.05 e or more.", "A Bader charge is not an oxidation state: in a salt it's usually smaller, and in an alloy it also counts how the atoms share the space.", "Our own script averages the atoms' charges, and gives any maximum of the density on a bond between two like atoms of a non-metal or metalloid to those atoms.", "Electrons between the atoms, as in an electride, count as an atom's unless the density has a maximum there.", "The values leave out spin–orbit coupling."], "values": {"mean_charges_e": {"Pt": -0.3, "In": 1.18, "As": 0.46}, "charges_of_unlike_sites_e": {"Pt1": -0.46, "Pt2": -0.21, "Pt3": -0.3}, "mean_basin_volumes_Å3": {"Pt": 18.2, "In": 12.7, "As": 13.1}}, "structure": {"cell": {"a": 3.969, "c": 21.147}, "sites": [["Pt", "2a", 0, 0, 0], ["Pt", "4d", 0, 0.5, 0.25], ["Pt", "8g", 0, 0.5, 0.0979], ["In", "2b", 0, 0, 0.5], ["As", "4e", 0, 0, 0.1714]], "relaxed_in": "r²SCAN", "starting_structure": "a calculated one from the Alexandria database"}, "ground_state": {"method": "r²SCAN", "program": "our DFT code", "energy_above_hull_meV_per_atom": 57, "magnetic_order": "none"}, "repeats": [{"of": "Bader's analysis", "report": ["The program critic2 divided VASP's r²SCAN density of our DFT code's structure among the atoms by Bader's method.", "Bader charges, in e, as each element's mean: Pt −0.31, In +1.18 and As +0.48.", "Where an element's atoms differ, their charges by site are: Pt1 −0.45, Pt2 −0.22 and Pt3 −0.31."]}], "run_times": {"this_property": ["Our DFT code, r²SCAN single point with Bader charges (10 atoms, 675 k-points): 21 s on 4 vCPUs (AMD EPYC)."]}}